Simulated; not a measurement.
{"subject": "A step of wet etching: the Ge–Ge bond of GeH₂(GeH₃)–GeH₃, attacked in water by HCl, with 3 further water molecules", "context": "The cluster is a free molecule that stands for one site of germanium, with no lattice to hold it. The etchant is met in hydrochloric acid and the SC-2 clean. Clusters and etchants are crossed systematically, so this needn't be a workable etch, and one step's rate isn't a film's etch rate.", "cluster_smiles": "[GeH3][GeH2:1][GeH3:2]", "etchant_smiles": "[ClH:3]", "numbered_atoms": "1 is the centre, 2 leaves it, and 3 or an atom like it attacks. Protons on N, O, S and halogens are free to move, so the names are of the starting forms.", "total_charge": 0, "method": {"search": "A learned potential (OrbMol-v2), with a correction for the solvent that we fitted to DFT, searched at random for the complexes, intermediates and saddles, with protons passing directly or by way of the other molecules. It kept only paths on which the named etchant breaks the named bond, though a water may bind the centre too, and which leave the cluster's other bonds whole. So an attack by another of the molecules, on another bond or on a capping group may be faster. Most of that search ran on a quicker network that we taught to copy the potential, which then refined the lowest. All structures are closed shells, so no path by way of radicals, or of the solid's own electrons and holes, was searched.", "structures_and_vibrations": "B3LYP-D4 in PySCF, in a C-PCM continuum of water with SMD's radii (but at least 2 Å for metals), then converged the lowest candidates, followed each saddle downhill to both its ends by relaxations in short steps, and gave the vibrations, by differences of its forces. Its basis is def2-SVP on H to F, and def2-TZVP on heavier atoms without the main groups' f functions, with diffuse functions on N, chalcogens and halogens. Every structure, vibration and energy here is from DFT or beyond. ", "energies": "Final energies are single points by PySCF, in the def2-TZVPD basis with density fitting, in SMD's continuum of water at 25 °C, with SMD18's radii for Br and I and at least 2 Å for each metal. Elements past Kr have def2's scalar-relativistic core potentials, and there is no other relativity, no spin–orbit coupling and no counterpoise correction. The second continuum is C-PCM, with 1.2 times the van der Waals radii (1.32 Å for H, and at least 2.4 Å for metals) and no surface tensions. The values in a vacuum are on the same structures. There most ions with two or more negative charges don't bind their last electrons, which only the basis holds in. CCSD(T) is a composite estimate of its basis limit in a vacuum, with ωB97M-V's solvation energy added: Hartree–Fock in quadruple zeta, MP2's correlation extrapolated from triple and quadruple zeta (both by PySCF), and Psi4's DLPNO-CCSD(T) less its local MP2 in triple zeta, with its normal cut-offs, but for a tight one on pairs and looser ones on triples. The bases are jun-cc-pV(n+d)Z for H, B to F and Al to Cl, cc-pwCVnZ for the d block, and aug-cc-pwCVnZ less its highest diffuse shell for the heavier p block, with core potentials from Cu on. The d block's outer cores and the heavier p block's d shells are correlated, and other cores are frozen. On 14 small reactions of ours, the local approximation was 0.014 eV (0.6% of their mean size) from canonical CCSD(T) on average, and at most 0.04 eV (3%), and bound every complex a little too weakly.", "charges_and_bond_orders": "Charges, Wiberg's bond orders (both in intrinsic atomic orbitals) and frontier levels are ωB97M-V's in SMD. Atoms are numbered by their lines in that point's own structure, and angles are in degrees.", "free_energies": "A free energy adds to each method's energy the zero-point and thermal terms of a rigid rotor and harmonic oscillator, with Grimme's free-rotor entropy for soft modes, at 1 mol/L. Each state is the lowest arrangement that was found for it, with no symmetry number or entropy of conformers, so values are for one bond. Changes of conformer and of hydrogen bonds, the moves of protons away from an intermediate's centre or within the reactants' and products' complexes, and a metal's uptake of water are all taken to be fast.", "barriers_and_rates": "The barrier is the largest rise in free energy along the path, from the separate reactants, their complex, or any intermediate that is reached before that rise's top. B3LYP-D4, with estimated thermal terms, judges which minima off the path are so reached. But where such a minimum seemed deep enough to raise the barrier, and its way in lay within about 30 kJ/mol of that top, ωB97M-V at 25 °C settles it for all methods. Every method's barrier is along the path that is lowest by ωB97M-V, which needn't be its own lowest. Rates are Eyring's, with no tunnelling or recrossing. The continuum is that of pure water at 25 °C at every temperature, which is a rough stand-in for a hot or concentrated bath, and its own entropy is counted in the energy. Bringing molecules together costs a gas's entropy here, so a barrier from the separate reactants probably grows too fast with temperature, by roughly 15 kJ/mol in 100 K, and these rates give no reliable activation energy."}, "known_errors": "These calculations missed their check against measurements, in every method. On 31 measured rates of molecules in water, ωB97M-V's barriers are 13 kJ/mol (17%) off on average, which is over a hundredfold in rate. It orders 49 of 53 clearly different pairs of molecules' rates rightly, but its differences are about as far off as the measured ones are large. Against 19 etch rates of Si, Ge and their compounds, each taken as one site's barrier, it's 27 kJ/mol (30%) off, and orders only 16 of 21 clear pairs rightly, so it doesn't predict selectivities. Its 22 activation energies are 30 kJ/mol (51%) too low on average. No molecule tested an oxidation, fluoride's attack on Si, or any bond of Si or Ge but Si–O, and nothing tested HfO₂, ZrO₂, a low-k film or any III–V compound but AlN. For bonds of Ge, ωB97M-V rightly makes SiGe slower than Si in TMAH, but with a barrier 40 kJ/mol (46%) too high. That of Ge in H₂O₂ is 57 (83%) too high, which wrongly makes it slower than Si there, though it really etches far faster. In our own tests, three new searches in place of the one, with an earlier and less thorough way of following them up, moved 102 barriers by 4 kJ/mol (6%) on average, 13 of them by over 10, and by at most 26. Converging and vibrating the structures again in a triple-zeta basis on every atom moved 21 smaller cases' barriers by 1.2 kJ/mol (1.4%) on average, and by at most 4. The forces leave out the grid's response. Adding it, on a finer grid, moved 34 structures' free energies by 0.3 kJ/mol on average (0.4% of a typical barrier), and by at most 3.", "separate_reactants": {"about": "The zero of every level is the cluster alone at 1 mol/L, and the etchant together with its waters at 1 mol/L, each in the continuum. That leaves out the coming together of Cl⁻ and H₃O⁺ from a dilute bath, whose free energy is +22 kJ/mol by ωB97M-V at 1 mol/L, from three waters round each.", "cluster": {"centre": "Ge2", "centre's_charge": 0.15, "centre's_neighbours": [{"atoms": "Ge2–Ge3", "group": "GeH₃, which leaves", "length_ang": 2.437, "bond_order": 0.99, "charge": 0.28}, {"atoms": "Ge2–Ge1", "group": "GeH₃", "length_ang": 2.437, "bond_order": 0.99, "charge": 0.28, "angle_from_the_leaving_atom": 111}, {"atoms": "Ge2–H7", "group": "H", "length_ang": 1.546, "bond_order": 0.97, "charge": -0.08, "angle_from_the_leaving_atom": 110}, {"atoms": "Ge2–H8", "group": "H", "length_ang": 1.546, "bond_order": 0.97, "charge": -0.08, "angle_from_the_leaving_atom": 110}], "highest_filled_eV": -9.348, "lowest_empty_eV": 1.337}, "etchant_with_its_waters": {"molecules": "Cl⁻ + H₃O⁺ + 2 H₂O", "highest_filled_eV": -9.665}}, "mechanism": "direct: no adduct of the new group was found to lie on the path", "lowest_path_found": [{"point": "the reactants' complex", "molecules": "Ge₃H₈ + Cl⁻ + H₃O⁺ + 2 H₂O", "free_energy_at_25_C_kJ_per_mol": {"ωB97M-V": 26.5, "PBE0-D3(BJ)": 24.7, "r²SCAN-D4": 27.7, "LC-ωPBE-D3(BJ)": 23.8, "ωB97M-V in C-PCM": 54.6}, "energy_without_thermal_terms_by_ωB97M-V_kJ_per_mol": -25.4, "centre": "Ge2", "centre's_charge": 0.14, "centre's_neighbours": [{"atoms": "Ge2–Ge3", "group": "GeH₃, which leaves", "length_ang": 2.437, "bond_order": 0.99, "charge": 0.27}, {"atoms": "Ge2–Ge1", "group": "GeH₃", "length_ang": 2.437, "bond_order": 0.99, "charge": 0.27, "angle_from_the_leaving_atom": 110}, {"atoms": "Ge2–H11", "group": "H", "length_ang": 1.546, "bond_order": 0.97, "charge": -0.07, "angle_from_the_leaving_atom": 110}, {"atoms": "Ge2–H12", "group": "H", "length_ang": 1.542, "bond_order": 0.97, "charge": -0.08, "angle_from_the_leaving_atom": 110}], "imaginary_modes_counted_as_real_per_cm": ["2i"]}, {"point": "saddle 1", "what": "Between the two ends of its descents, Ge2–Cl4 forms, Ge2–Ge3 breaks, H18 moves from O5 to Ge3 and H19 moves from O6 to O5.", "unstable_mode_per_cm": "466i", "that_mode_mostly_changes": ["Ge3–H18", "O5–H18"], "free_energy_at_25_C_kJ_per_mol": {"ωB97M-V": 141.7, "PBE0-D3(BJ)": 143.9, "r²SCAN-D4": 143.5, "LC-ωPBE-D3(BJ)": 150.2, "ωB97M-V in C-PCM": 152.2}, "energy_without_thermal_terms_by_ωB97M-V_kJ_per_mol": 107.5, "centre": "Ge2", "centre's_charge": 0.46, "centre's_neighbours": [{"atoms": "Ge2–Ge3", "group": "GeH₃, which leaves", "length_ang": 3.429, "bond_order": 0.09, "charge": -0.22}, {"atoms": "Ge2–Ge1", "group": "GeH₃", "length_ang": 2.437, "bond_order": 0.97, "charge": 0.29, "angle_from_the_leaving_atom": 83}, {"atoms": "Ge2–Cl4", "group": "Cl", "length_ang": 2.293, "bond_order": 0.73, "charge": -0.43, "hydrogen_bonds_accepted": 1, "angle_from_the_leaving_atom": 168}, {"atoms": "Ge2–H11", "group": "H", "length_ang": 1.531, "bond_order": 0.94, "charge": -0.07, "angle_from_the_leaving_atom": 86}, {"atoms": "Ge2–H12", "group": "H", "length_ang": 1.535, "bond_order": 0.94, "charge": -0.06, "angle_from_the_leaving_atom": 68}], "other_changing_bonds": [{"atoms": "Ge3–H18", "length_ang": 1.997, "bond_order": 0.39}, {"atoms": "O5–H18", "length_ang": 1.136, "bond_order": 0.5}, {"atoms": "O5–H19", "length_ang": 1.037, "bond_order": 0.63}, {"atoms": "O6–H19", "length_ang": 1.516, "bond_order": 0.2}]}, {"point": "the products' complex", "molecules": "Ge₂H₅Cl + GeH₄ + 3 H₂O", "free_energy_at_25_C_kJ_per_mol": {"ωB97M-V": 11.6, "PBE0-D3(BJ)": 32.2, "r²SCAN-D4": 31.1, "LC-ωPBE-D3(BJ)": 16.1, "ωB97M-V in C-PCM": 20.2}, "energy_without_thermal_terms_by_ωB97M-V_kJ_per_mol": -24.1, "centre": "Ge2", "centre's_charge": 0.5, "centre's_neighbours": [{"atoms": "Ge2–Ge3", "group": "GeH₄, which leaves", "length_ang": 4.402, "bond_order": 0, "charge": 0.38}, {"atoms": "Ge2–Ge1", "group": "GeH₃", "length_ang": 2.433, "bond_order": 0.97, "charge": 0.29}, {"atoms": "Ge2–Cl4", "group": "Cl", "length_ang": 2.304, "bond_order": 0.69, "charge": -0.48, "hydrogen_bonds_accepted": 0}, {"atoms": "Ge2–H11", "group": "H", "length_ang": 1.533, "bond_order": 0.94, "charge": -0.08}, {"atoms": "Ge2–H12", "group": "H", "length_ang": 1.533, "bond_order": 0.95, "charge": -0.07}]}], "barrier": {"at_25_C_kJ_per_mol": {"ωB97M-V": 141.7, "PBE0-D3(BJ)": 143.9, "r²SCAN-D4": 143.5, "LC-ωPBE-D3(BJ)": 150.2, "ωB97M-V in C-PCM": 152.2}, "range_over_the_methods_kJ_per_mol": 10.5, "that_range_as_percent_of_ωB97M-V's_barrier": 7, "by_ωB97M-V_it_runs": "from the separate reactants to saddle 1", "its_parts_by_ωB97M-V_kJ_per_mol": {"energy_in_a_vacuum": 78.0, "the_continuum": 29.4, "zero_point_energy": -11.3, "thermal_enthalpy": 6.1, "minus_T_times_entropy": 39.4}, "the_same_rise_by_the_structures'_B3LYP-D4_kJ_per_mol": 148.3}, "rates": [{"celsius": 25, "barrier_by_ωB97M-V_kJ_per_mol": 141.7, "log10_of_the_rate_per_second_with_1_mol_per_L_of_etchant_with_its_parts_together": {"ωB97M-V": -12.0, "PBE0-D3(BJ)": -12.4, "r²SCAN-D4": -12.4, "LC-ωPBE-D3(BJ)": -13.5, "ωB97M-V in C-PCM": -13.9}}, {"celsius": 80, "barrier_by_ωB97M-V_kJ_per_mol": 149.8, "log10_of_the_rate_per_second_with_1_mol_per_L_of_etchant_with_its_parts_together": {"ωB97M-V": -9.3, "PBE0-D3(BJ)": -9.6, "r²SCAN-D4": -9.6, "LC-ωPBE-D3(BJ)": -10.6, "ωB97M-V in C-PCM": -10.9}}], "net_reaction": {"about": "That bond's reaction with the neutral reagent, between separate molecules in the continuum with no explicit water, each at 1 mol/L but for water, which is pure. Against eight measured equilibria, ωB97M-V's net reactions are 28 kJ/mol (109%) too favourable for the four in which HF replaces a borate's OH, and 6 (47%) off on average for the rest.", "smiles": "Cl + [GeH3][GeH2][GeH3] >> [Cl][GeH2][GeH3] + [GeH4]", "free_energy_at_25_C_kJ_per_mol": {"ωB97M-V": -45.0, "PBE0-D3(BJ)": -36.9, "r²SCAN-D4": -41.3, "LC-ωPBE-D3(BJ)": -38.8, "CCSD(T)": -39.1, "ωB97M-V in C-PCM": -38.0}, "energy_without_thermal_terms_by_ωB97M-V_kJ_per_mol": -40.9}, "other_saddles_or_held_points": {"about": "These are the structures' own B3LYP-D4 energies, with no thermal terms, above the reactants' complex. None is on the paths above.", "list": [{"between": ["the products' complex", "an intermediate with the bond broken and nothing in its place"], "is_a_saddle": true, "energy_kJ_per_mol": 132.6, "changing_bonds_ang": ["Ge–Cl 2.80"]}, {"between": ["the products' complex", "an intermediate with the bond broken and a new group on the centre"], "is_a_saddle": true, "energy_kJ_per_mol": 135.7, "changing_bonds_ang": ["Ge–H 2.22", "O–H 1.03", "O–H 1.21", "O–H 1.21"]}, {"between": ["the reactants' complex", "an intermediate with the bond broken and nothing in its place"], "is_a_saddle": true, "energy_kJ_per_mol": 163.6, "changing_bonds_ang": ["Ge–Ge 2.68", "Ge–H 1.91", "Cl–H 1.76"]}]}, "starts_in_the_search": 9576, "series": ["Ge–GeH₃, with H or GeH₃ on the centre, in which what changes is the number of GeH₃ groups on the centre", "Ge(GeH₃)–GeH₃, with H or OH on the centre, in which what changes is the number of OH groups on the centre", "Ge(GeH₃)–GeH₃, with H or F on the centre, in which what changes is the number of F groups on the centre", "MH₂ with two M′H₃ groups, one of which leaves, in which what changes is the elements M and M′", "GeH₂(GeH₃)–GeH₃ with each etchant"], "structures_ang": {"the separate cluster": ["Ge 0.078 -1.775 1.013", "Ge -0.942 0.286 0.205", "Ge 0.616 1.564 -1.163", "H 1.325 -1.458 1.865", "H -0.905 -2.591 1.881", "H 0.518 -2.656 -0.175", "H -2.202 -0.053 -0.624", "H -1.400 1.145 1.406", "H -0.028 2.865 -1.689", "H 1.074 0.728 -2.376", "H 1.867 1.945 -0.344"], "the reactants' complex": ["Ge -0.964 -1.994 -1.615", "Ge -1.665 0.190 -0.791", "Ge -0.352 1.956 -1.838", "Cl -0.091 0.281 3.885", "O 1.288 1.808 1.592", "O 1.921 -0.274 0.339", "O 0.699 -1.870 1.838", "H 0.569 -2.021 -1.804", "H -1.618 -2.309 -2.976", "H -1.338 -3.117 -0.623", "H -3.166 0.405 -1.091", "H -1.488 0.249 0.740", "H -0.946 2.357 -3.204", "H 1.095 1.470 -2.071", "H -0.290 3.215 -0.945", "H 0.647 2.370 1.127", "H 0.790 1.410 2.358", "H 1.398 -1.000 0.896", "H 1.575 -0.282 -0.572", "H 1.663 0.647 0.781", "H -0.098 -2.252 1.436", "H 0.370 -1.240 2.537"], "saddle 1": ["Ge -0.204 -1.458 -1.461", "Ge -1.479 0.361 -0.458", "Ge -1.219 -1.547 2.380", "Cl -2.110 1.572 -2.300", "O 1.298 0.241 1.943", "O 2.312 0.772 -0.331", "O 1.134 2.310 -2.251", "H 0.514 -0.899 -2.703", "H -1.203 -2.548 -1.892", "H 0.819 -2.044 -0.478", "H -0.750 1.446 0.340", "H -2.851 0.016 0.137", "H -1.904 -2.570 1.394", "H -2.510 -0.990 3.096", "H -0.744 -2.569 3.489", "H 0.173 2.200 -2.373", "H 1.094 1.096 2.363", "H 0.337 -0.364 1.965", "H 1.632 0.443 0.983", "H 2.594 -0.031 -0.795", "H 1.248 3.252 -2.044", "H 1.821 1.311 -1.005"], "the products' complex": ["Ge -1.886 -0.760 0.700", "Ge 0.373 -1.178 1.499", "Ge 0.416 3.206 1.106", "Cl 0.533 0.184 3.350", "O 0.720 1.049 -1.826", "O 0.220 -1.458 -2.845", "O 0.401 -2.849 -0.508", "H -1.840 -0.103 -0.690", "H -2.627 0.166 1.682", "H -2.635 -2.103 0.600", "H 1.551 -0.630 0.685", "H 0.656 -2.521 2.183", "H 1.759 2.472 0.969", "H -0.734 2.251 0.750", "H 0.243 3.713 2.548", "H 1.288 0.903 -1.053", "H 0.394 4.408 0.142", "H 0.318 -2.384 -1.379", "H 0.924 -1.682 -3.472", "H 0.430 -0.542 -2.537", "H -0.366 -3.439 -0.463", "H -0.135 1.298 -1.439"]}, "run_times": ["search by a learned potential (OrbMol-v2) plus a model of solvation, 3 runs (11 to 22 atoms): 83 to 1,076 s each on 16 vCPUs (AMD EPYC, Intel Xeon).", "convergence of saddles, with the descents to their ends, by B3LYP-D4 in C-PCM water, in PySCF, 7 runs (22 atoms): 294 to 955 s each on 8 vCPUs (AMD EPYC, Intel Xeon).", "relaxation of the lowest candidates by B3LYP-D4 in C-PCM water, in PySCF, 2 runs (22 atoms): 326 to 403 s each on 8 vCPUs (AMD EPYC).", "vibrations by B3LYP-D4 in C-PCM water, in PySCF, 3 runs (22 atoms): 565 to 616 s each on 16 vCPUs (AMD EPYC, Intel Xeon).", "def2-TZVPD single points in PySCF, in four functionals in SMD water, and in ωB97M-V also in C-PCM and a vacuum, 9 runs (2 to 22 atoms): 9 to 527 s each on 4 vCPUs (AMD EPYC).", "relaxation of the lowest candidates by B3LYP-D4 in C-PCM water, in PySCF, 5 runs (2 to 11 atoms): 16 to 324 s each on 4 vCPUs (AMD EPYC).", "vibrations by B3LYP-D4 in C-PCM water, in PySCF, 5 runs (2 to 11 atoms): 7 to 227 s each on 4 vCPUs (AMD EPYC).", "search by a learned potential (OrbMol-v2) plus a model of solvation, 3 runs (2 to 8 atoms): 9 to 22 s each on 4 vCPUs (AMD EPYC)."]}